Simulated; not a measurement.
{"guest": "Zr", "face": "Ru(10-11)", "about": "Zr in place of Ru, from the face inwards. That bears on whether it gathers at the face of a growing film of Ru, or is buried in it. The face was cut from the crystal with a = 2.71, c = 4.28 Å.", "method": "Plane-wave PAW DFT in VASP 6.6.1, with its usual datasets at 450 eV. rev-vdW-DF2 made the structures, from the proposals of the learned potential PET-MAD. RPBE, BEEF-vdW and r²SCAN+rVV10 are single points on those, with all lengths scaled to each one's own lattice. The face is an ideal one, in a small cell with no other defect, and energies are electronic unless they say otherwise. The slab is Ru60, 10.5 Å thick with its lowest 20 atoms held, in a cell of 0.66 nm² by 24.1 Å. Its k-mesh is 3×3 for structures and 4×4 shifted for energies, which are extrapolated from a Gaussian smearing of 0.2 eV, and have a dipole correction. The slab's runs have no spin, and each state was tested for a magnet from one start in rev-vdW-DF2. Against rev-vdW-DF2's, lengths are +0.9% in RPBE, +0.8% in BEEF-vdW, -0.3% in r²SCAN+rVV10. The guest is counted from solid Zr, and the atom that it replaces from solid Ru.", "search": "One Ru atom was replaced in each of 4 of its planes. At each site, PET-MAD relaxed 32 starts up to 1.5 Å off the site, and DFT the lowest one or two that stayed within 2.4 Å of it and left the other atoms on theirs. Any structure in which whole planes of the film had slid was set aside, even if lower, since these values are for the unfaulted film. The guest may be lower between the atoms, on top of the face, or where a neighbour has filled the site, none of which is sought here, and nor is any barrier.", "known_errors": ["Our check against measurements, mostly quoted ones, had only lone atoms in pure metals, with no halogen and only two on a lattice site. It added the interstitials' zero-point energies. For the deepest H's energy against the enthalpy of solution in the bulk, in 14 cases (H), rev-vdW-DF2 was off by a mean 0.11 eV (24% of their mean size), and by 21% in the changes between them, which met our mark. The first figure is 42% in RPBE, 52% in BEEF-vdW and 23% in r²SCAN+rVV10. For the face's state against the deepest, beside the enthalpy of segregation, in 15 cases (C, S, Si and H), rev-vdW-DF2 was off by a mean 0.29 eV (23% of their mean size), and by 56% in the changes between them, which missed our mark. The first figure is 25% in RPBE, 25% in BEEF-vdW and 30% in r²SCAN+rVV10. Those on a lattice site were off by 0.70 eV (50%) and 0.75 eV (79%), against measurements that we had marked beforehand as weak.", "In random samples, the differences between a case's states and tops moved by a mean 0.01 eV (1% of their mean size) and at most 0.10 eV, in 174 cases, with two more k-points each way in rev-vdW-DF2. Lone atoms' formation energies then moved by a mean 0.01 eV (1% of their mean size) and at most 0.14 eV, in 171 cases. The Bader charges' grid wasn't tested.", "Our DFT code, a second code with its own datasets, differed on the energies between states and tops by a mean 0.02 eV (1% of their mean size) and at most 0.14 eV, in 122 cases, and in r²SCAN+rVV10 by a mean 0.02 eV (1% of their mean size) and at most 0.15 eV, in 122 cases. It didn't repeat the formation energies.", "On lattice sites, a larger slab moved those differences in rev-vdW-DF2 by a mean 0.11 eV (13% of their mean size) and at most 0.53 eV, in 18 cases, and the formation energies by a mean 0.09 eV (5% of their mean size) and at most 0.59 eV, in 20 cases.", "Between the atoms, a larger slab moved those differences in rev-vdW-DF2 by a mean 0.08 eV (4% of their mean size) and at most 0.37 eV, in 9 cases, and the formation energies by a mean 0.05 eV (4% of their mean size) and at most 0.20 eV, in 9 cases.", "With three times the starts, on the same potential, 1 of 119 states and 1 of 15 tops were new or over 0.05 eV lower."], "sites": [{"site_under_the_outermost_atoms_Å": 0.0, "the_guest_lies": "in the site", "formation_energy_eV": {"rev-vdW-DF2": -1.88, "RPBE": -1.67, "BEEF-vdW": -1.7, "r²SCAN+rVV10": -2.0, "range": "0.33 eV, 18% of their mean size", "signs": "agree"}, "energy_over_that_at_4.4_Å_eV": {"rev-vdW-DF2": -1.45, "RPBE": -1.27, "BEEF-vdW": -1.2, "r²SCAN+rVV10": -1.55, "range": "0.35 eV, 26% of their mean size", "signs": "agree"}, "in_rev-vdW-DF2": {"move_off_the_site_Å": 0.44, "height_over_the_clean_face's_outermost_atoms_Å": 0.4, "nearest_neighbours_Å": {"Ru": [2.65, 2.78, 2.78, 2.86, 2.86, 2.9, 2.9, 2.96]}, "bader_charge_e": 1.33, "largest_move_of_a_film_atom_Å": 0.08, "it_and_its_neighbours_Å": "Zr 0.00 0.00 0.40; Ru 1.49 2.07 -0.31; Ru -2.35 1.43 0.00; Ru 2.10 -1.78 0.00; Ru -2.52 -1.16 -0.30; Ru -0.30 -2.76 -0.30; Ru 1.66 -0.03 -1.97; Ru -0.55 1.56 -1.97; Ru -0.75 -1.05 -2.26"}}, {"site_under_the_outermost_atoms_Å": 0.3, "the_guest_lies": "in the site", "formation_energy_eV": {"rev-vdW-DF2": -1.51, "RPBE": -1.34, "BEEF-vdW": -1.37, "r²SCAN+rVV10": -1.61, "range": "0.27 eV, 19% of their mean size", "signs": "agree"}, "energy_over_that_at_4.4_Å_eV": {"rev-vdW-DF2": -1.09, "RPBE": -0.95, "BEEF-vdW": -0.87, "r²SCAN+rVV10": -1.16, "range": "0.29 eV, 29% of their mean size", "signs": "agree"}, "in_rev-vdW-DF2": {"move_off_the_site_Å": 0.53, "height_over_the_clean_face's_outermost_atoms_Å": 0.2, "nearest_neighbours_Å": {"Ru": [2.58, 2.78, 2.78, 2.8, 2.8, 2.87, 2.87, 3.11, 3.11]}, "bader_charge_e": 1.36, "largest_move_of_a_film_atom_Å": 0.12, "it_and_its_neighbours_Å": "Zr 0.00 0.00 0.20; Ru -1.51 -2.09 0.01; Ru 0.36 2.75 0.01; Ru 2.49 1.22 0.01; Ru 2.37 -1.40 -0.29; Ru -2.08 1.80 -0.29; Ru 0.32 -1.86 -1.95; Ru -1.87 -0.29 -1.96; Ru 1.85 0.28 -2.28; Ru -0.33 1.84 -2.28"}}, {"site_under_the_outermost_atoms_Å": 2.3, "the_guest_lies": "in the site", "formation_energy_eV": {"rev-vdW-DF2": -0.65, "RPBE": -0.62, "BEEF-vdW": -0.73, "r²SCAN+rVV10": -0.69, "range": "0.11 eV, 16% of their mean size", "signs": "agree"}, "energy_over_that_at_4.4_Å_eV": {"rev-vdW-DF2": -0.22, "RPBE": -0.22, "BEEF-vdW": -0.23, "r²SCAN+rVV10": -0.25, "range": "0.03 eV, 13% of their mean size", "signs": "agree"}, "in_rev-vdW-DF2": {"move_off_the_site_Å": 0.07, "height_over_the_clean_face's_outermost_atoms_Å": -2.21, "nearest_neighbours_Å": {"Ru": [2.61, 2.7, 2.7, 2.7, 2.71, 2.71, 2.75, 2.75, 2.76, 2.76, 2.83, 2.83]}, "bader_charge_e": 1.44, "largest_move_of_a_film_atom_Å": 0.14, "it_and_its_neighbours_Å": "Zr 0.00 0.00 -2.21; Ru 0.69 0.95 0.12; Ru -1.57 -2.18 -1.92; Ru 2.47 1.06 -1.93; Ru 0.22 2.68 -1.93; Ru 0.51 -1.71 -0.17; Ru -1.79 -0.06 -0.17; Ru 0.24 -2.03 -4.05; Ru -2.00 -0.42 -4.05; Ru 2.26 -1.59 -2.24; Ru -2.22 1.64 -2.24; Ru 1.79 0.14 -4.39; Ru -0.44 1.74 -4.39"}}, {"site_under_the_outermost_atoms_Å": 4.4, "the_guest_lies": "in the site", "formation_energy_eV": {"rev-vdW-DF2": -0.43, "RPBE": -0.4, "BEEF-vdW": -0.5, "r²SCAN+rVV10": -0.44, "range": "0.10 eV, 23% of their mean size", "signs": "agree"}, "in_rev-vdW-DF2": {"move_off_the_site_Å": 0.04, "height_over_the_clean_face's_outermost_atoms_Å": -4.33, "nearest_neighbours_Å": {"Ru": [2.7, 2.7, 2.7, 2.72, 2.72, 2.73, 2.76, 2.76, 2.77, 2.77, 2.8, 2.8]}, "bader_charge_e": 1.42, "largest_move_of_a_film_atom_Å": 0.12, "it_and_its_neighbours_Å": "Zr 0.00 0.00 -4.33; Ru 2.46 1.05 -3.98; Ru 0.21 2.67 -3.98; Ru -1.57 -2.18 -3.99; Ru -2.03 -0.45 -6.10; Ru 0.22 -2.06 -6.10; Ru 0.65 0.91 -1.85; Ru 2.23 -1.62 -4.34; Ru -2.25 1.60 -4.33; Ru -0.45 1.72 -6.46; Ru 1.78 0.12 -6.46; Ru 0.43 -1.75 -2.19; Ru -1.80 -0.15 -2.19"}}], "run_times": ["rev-vdW-DF2 single points on a crystal at several volumes in VASP, 2 runs (2 atoms): 289 to 370 s each on 16 vCPUs (AMD EPYC, Intel Xeon).", "RPBE single points on a crystal at several volumes in VASP, 2 runs (2 atoms): 45 to 52 s each on 16 vCPUs (AMD EPYC, Intel Xeon).", "BEEF-vdW single points on a crystal at several volumes in VASP, 2 runs (2 atoms): 356 to 384 s each on 16 vCPUs (AMD EPYC, Intel Xeon).", "r²SCAN+rVV10 single points on a crystal at several volumes in VASP, 2 runs (2 atoms): 132 to 272 s each on 16 vCPUs (AMD EPYC).", "a search with the learned potential PET-MAD, 5 runs (60 atoms): 32 to 99 s each on 16 vCPUs (AMD EPYC, Intel Xeon).", "rev-vdW-DF2 relaxation of a slab in VASP, with the learned potential PET-MAD choosing the steps, 6 runs (60 atoms): 1,103 to 1,797 s each on 16 vCPUs (AMD EPYC, Intel Xeon).", "rev-vdW-DF2 single point on a slab in VASP, with Bader's charges by critic2, 5 runs (60 atoms): 1,004 to 1,456 s each on 16 vCPUs (AMD EPYC).", "RPBE, BEEF-vdW and r²SCAN+rVV10 single points on a slab in VASP, 5 runs (60 atoms): 4,077 to 7,929 s each on 16 vCPUs (AMD EPYC, Intel Xeon).", "rev-vdW-DF2 test for spin in VASP, 5 runs (60 atoms): 2,128 to 3,987 s each on 16 vCPUs (AMD EPYC, Intel Xeon)."]}